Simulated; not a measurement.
{"fragment": "cyclo[C(CH2CH2)CHCHCHCH]", "formula": "C7H8", "face": "RuAl(110)", "about": "Part of a network of reactions for the thermal atomic layer deposition of RuAl on itself. The slab was cut from the crystal at rev-vdW-DF2's lattice (a = 2.993 Å), and is 6.3 Å thick, with its lowest 50% of atoms held and Al and Ru outermost. In rev-vdW-DF2 its surface energy is 42% above that of the lowest face that was tried, (100), at chemical potentials midway between those of the film's equilibria with its two neighbouring solids. In rev-vdW-DF2's tests of this slab with Cl, CO and an adatom, a finer k-mesh than the energies' moved an energy of adsorption by up to 0.007 eV (0.4%), a wider cell (where the site was the same) by 0.01 eV (0.6%), and more held layers by 0.05 eV (2.7%), where the percentages are of those energies' mean size. The clean slab has no moment in rev-vdW-DF2, but r²SCAN+rVV10 has a magnetic state that is 1 meV an atom lower, which isn't used.", "method": "Plane-wave PAW DFT. rev-vdW-DF2 made the structures and vibrations, from starts that learned potentials proposed, and r²SCAN+rVV10, optB88-vdW and RPBE are single points on those structures. optB88-vdW is close kin to rev-vdW-DF2, so their agreement shows little, and RPBE has no dispersion, so it binds large fragments too weakly. A star marks what is adsorbed. Each fragment is alone in its cell on a clean face, where a film that grows is crowded and rough. Energies are electronic, with no zero-point energy unless they say so. The slab is Al32Ru32, with its lowest 32 atoms held, in a cell of 1.01 nm² by 22.5 Å, with a dipole correction. Its k-mesh is 2×2 shifted for structures and 3×3 for energies, which are extrapolated from a Gaussian smearing of 0.2 eV. Each energy had a search for lower electronic states. rev-vdW-DF2's also tested for a magnet, and the other methods have spin only where it found one. Free molecules and solids were relaxed in rev-vdW-DF2 too, in cells and meshes of their own, and each method has one cutoff for them and the slab. Atoms count as bonded within 1.22 times the sum of their covalent radii plus 0.1 Å, and hollows of different stacking aren't told apart. Wavenumbers are with the slab held still, so by the reduced mass the stretch of a bond to one of its atoms is too low, by up to about half where that atom is much the lighter.", "search": "The learned potential PET-MAD relaxed 112 starts, which were made by docking it at random sites. It then tried 96 changes to the lowest. Another learned potential relaxed 144 more starts. DFT relaxed 5 of the proposed structures.", "known_errors": ["Against 9 binding energies of H, O and small molecules on Ru, Rh and Ir, derived from measurements, the mean absolute error was 0.33 eV (29% of the mean size) in rev-vdW-DF2, 0.49 (43%) in r²SCAN+rVV10, 0.33 (29%) in optB88-vdW and 0.29 (25%) in RPBE. In rev-vdW-DF2, all of them were too strong. RPBE's error is mostly that of NH₃ and two alkanes, which it binds too weakly or not at all. In rev-vdW-DF2, 7 differences between them of over 0.2 eV (0.61 on average) were 25% off, and 100% had the right sign. So rev-vdW-DF2 missed our pass mark (0.2 eV and 25%, with differences under 50% off and 85% right in sign). Trends between faces are barely tested. No measured case had a halogen, a precursor or a large ligand, or was on Mo or a compound.", "A random 75 early fragments were searched again, about three times as hard and from another seed. In rev-vdW-DF2 that found a state over 0.1 eV lower (3% of a mean formation energy) in 6 of them, by at most 0.8 eV. The larger ones among them had had about 50 to 65 starts on PET-MAD, where later ones have 112."], "first_starts_that_became_something_else_on_PET-MAD": {"[CH]1[CH][CH][C]2([CH]1)[CH2][CH2]2*": 11, "cyclo[C(CH2CH2)CCHCHCH]* + H*": 3, "cyclo[C(CHCH2)CHCHCHCH]* + H*": 2, "[CH]1[CH][CH]2[CH][C]1[CH2][CH2]2*": 1, "others": 1}, "formation_energy_eV": {"reaction": "7 CH4(g) → cyclo[C(CH2CH2)CHCHCHCH]* + 10 H2(g)", "rev-vdW-DF2": 5.6, "r²SCAN+rVV10": 6.27, "optB88-vdW": 5.82, "RPBE": 8.2, "range": "2.60 eV, 40% of their mean size (0.67 eV without RPBE)", "signs": "agree"}, "in_rev-vdW-DF2": {"bonded": "C to 2 Ru; H to 1 Ru; C to 1 Al and 1 Ru (×2); C to 1 Ru (×3)", "bonds_to_the_slab_Å": {"C1–Ru(s)": [2.17, 2.46], "H2–Ru(s)": [1.95], "C7–Al(s)": [2.44], "C7–Ru(s)": [2.45], "C8–Ru(s)": [2.18], "C10–Ru(s)": [2.23], "C12–Ru(s)": [2.33], "C12–Al(s)": [2.49], "C14–Ru(s)": [2.13]}, "own_bonds_Å": {"C1–H2": 1.17, "C1–C4": 1.55, "C4–C7": 1.51, "C7–C8": 1.5, "C8–C10": 1.44, "C10–C12": 1.5, "C7–C14": 1.45, "C12–C14": 1.44}, "bader_charge_e": -1.0, "bader_charges_e": {"C1": -0.31, "C4": 0.05, "C7": -0.23, "C8": -0.15, "C10": -0.18, "C12": -0.25, "C14": -0.1}, "work_function_eV": {"clean": 4.91, "with_it": 4.04}, "d_band_centre_of_the_bonded_atoms_when_clean_eV": -0.83, "largest_move_of_a_slab_atom_Å": 0.22, "wavenumbers_cm-1": "95 120 142 221 274 292 315 376 385 423 492 566 583 665 739 761 783 783 844 875 885 914 942 983 1022 1033 1112 1163 1180 1227 1252 1263 1281 1328 1352 1366 1395 2234 2843 2926 2959 3051 3056 3078 3087", "poses_and_their_eV_above_it_on_the_structures_mesh": [["C to 2 Ru; H to 1 Ru; C to 1 Al and 1 Ru (×2); C to 1 Ru (×3)", 0.0], ["C to 1 Ru (×3); C to 1 Al and 1 Ru (×3)", 0.25], ["C to 1 Al and 2 Ru; C to 1 Ru (×5)", 0.28], ["C to 1 Ru (×4); C to 1 Al and 1 Ru (×2)", 0.3], ["C to 2 Ru; H to 1 Ru; C to 1 Ru (×4); C to 1 Al and 1 Ru", 0.42]], "structure_Å": "C1 0.00 0.00 1.82; H2 -0.70 -0.93 1.92; H3 -0.57 0.76 2.38; C4 1.29 -0.30 2.63; H5 1.81 0.66 2.77; H6 0.99 -0.66 3.64; C7 2.27 -1.32 2.10; C8 1.91 -2.78 2.09; H9 1.04 -3.11 2.65; C10 3.15 -3.52 2.07; H11 3.27 -4.47 2.60; C12 4.26 -2.51 2.08; H13 5.27 -2.77 2.40; C14 3.70 -1.20 2.31; H15 4.19 -0.36 2.80; Ru(s) 0.38 1.21 0.06; Ru(s) -1.32 -1.12 0.07; Al(s) 1.27 -1.25 -0.13; Ru(s) 3.79 -1.24 0.19; Ru(s) 2.09 -3.71 0.13; Al(s) 4.70 -3.69 -0.06"}, "run_times": ["a search for a fragment's poses with the learned potential PET-MAD (79 atoms): 358 s on 16 vCPUs (Intel Xeon).", "relaxations with a learned potential, and not DFT (79 atoms): 18 s on one shared H100.", "rev-vdW-DF2 relaxation of a slab, 6 runs (64 to 79 atoms): 22 to 154 s each on 16 vCPUs (AMD EPYC, Intel Xeon).", "rev-vdW-DF2 single point on a slab, with a search for lower electronic states, 3 runs (64 to 79 atoms): 40 to 566 s each on 16 vCPUs (AMD EPYC, Intel Xeon).", "r²SCAN+rVV10 single point on a slab, with a search for lower electronic states, 2 runs (64 to 79 atoms): 60 to 123 s each on 16 vCPUs (AMD EPYC).", "optB88-vdW single point on a slab, with a search for lower electronic states, 2 runs (64 to 79 atoms): 61 to 137 s each on 16 vCPUs (Intel Xeon).", "RPBE single point on a slab, with a search for lower electronic states, 2 runs (64 to 79 atoms): 22 to 50 s each on 16 vCPUs (Intel Xeon).", "rev-vdW-DF2 force constants of an adsorbate by finite differences in the DFT code, 3 runs (79 atoms): 268 to 776 s each on 16 vCPUs (AMD EPYC, Intel Xeon)."]}